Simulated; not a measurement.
{"formula": "Y3BiO3", "space_group": "C2/m", "property": "point defect", "of": {"defect": "interstitial H"}, "method": {"name": "DD-RSH-CAM supercell at one k-point, with the atoms held where r²SCAN left them after a search in PBEsol, and corrected for its size", "program": "VASP 6.6.1, with our DFT code for the band gap and the permittivities, and pydefect 0.10.1 for the correction", "known_error": "Hydrogen's levels were 0.13 eV from measured ones on average in eight semiconductors."}, "notes": ["Charges from +1 to −3 were calculated, in a supercell of 70 atoms whose images lie 11.7 Å apart. There, at one mean-value k-point, away from Γ, VASP relaxed 19 defect structures with PBEsol, and then, with r²SCAN, the best at each charge that the defect held. A relaxation stops, often at its first step in the second functional, once it is predicted to gain under 4 meV more in the first or 8 meV in the second, and that gain is counted. One that runs out of steps may have up to 50 meV left. The size correction (after Kumagai and Oba) uses a static permittivity of 21 to 29 by axis.", "VASP then ran DD-RSH-CAM on four of the defect's structures and on the perfect cell, with the atoms held. Those are the states that were stable in r²SCAN or might become so, and the hybrid hasn't tested any other charge. The valence-band top is the perfect cell's highest level, moved by r²SCAN's step from its k-point to the true top, and the gap of 0.8 eV is DD-RSH-CAM's by our DFT code. These values leave out spin–orbit coupling, which hardly changes the ground state's gap. DD-RSH-CAM's share of exact exchange falls from 100% at short range to 11% at long range, which is the inverse of the crystal's electronic permittivity, and is half way between at 0.4 Å.", "The study in r²SCAN has these doubts. A charge more negative than −1 would be unusual for this defect, and isn't counted. Its last electrons may be trapped on the host's atoms beside it. Whether a charge more negative than −1 is stable isn't known, since that turns on an energy that this method can't give. The hybrid ran only on its structures, so a level beside a charge of −3 isn't settled here either.", "Only its likeliest places were calculated, so a lower one may have been missed. Only the nearest neighbours are listed, so longer bonds may be left out.", "In our tests on nine oxides of Zn, Cd or main-group metals, DD-RSH-CAM's gap was always wider than the measured one, by 0.7 eV on average. So this gap may be too wide, and levels may lie nearer one edge or both than is given."], "caution": "Some of these results are doubtful; see the notes after them.", "structure": {"cell": {"a": 13.114, "b": 3.897, "c": 11.737, "beta": 118.43}, "sites": [["Y", "4i", 0.1221, 0, 0.4403], ["Y", "4i", 0.1291, 0, 0.9038], ["Y", "4i", 0.3459, 0, 0.795], ["Bi", "4i", 0.3815, 0, 0.3197], ["O", "4i", 0.0623, 0, 0.1911], ["O", "4i", 0.3108, 0, 0.5922], ["O", "4i", 0.3374, 0, 0.9857]], "relaxed_in": "r²SCAN", "starting_structure": "a guess, made by putting other elements into another crystal's structure, and relaxing or resizing it with learned potentials"}, "values": {"host_band_gap_eV": 0.78, "stable_charges": [0, -1], "further_charges_may_be_stable": true, "transition_levels": [{"charges": "0/-1", "above_valence_band_eV": null, "below_conduction_band_eV": null}]}, "ground_state": {"method": "r²SCAN", "program": "our DFT code", "energy_above_hull_meV_per_atom": 36, "magnetic_order": "none"}, "notes_on_the_results": {"notes": ["As the Fermi level rises through the gap, the defect's charge seems to go from 0 to −1, then −3. (0/−1) isn't settled: at a charge of 0, not every starting structure settled in the search for a distortion that traps its hole. (−1/−3) isn't settled, and came out 0.70 eV above the valence-band top and 0.08 eV below the conduction-band bottom. It takes more than one electron at once, but there the charge −2 lies 0.02 eV higher, so near that a negative U isn't shown. It isn't known whether the defect can turn positive.", "Counting from the valence-band top, the study from r²SCAN's energies, in HSE06's gap of 0.7 eV, has (0/−1) not settled; (−1/−3) at 0.63 eV. That puts (−1/−3) 0.08 eV below HSE06's conduction-band bottom. Not all of that study's levels are settled.", "At a charge of −1, it has 4 Y at 2.42 to 2.45 Å and 4 O at 2.48 to 2.54 Å. At a charge of −3, it has 4 Y at 2.27 to 2.50 Å and 4 O at 2.44 to 2.69 Å.", "In DD-RSH-CAM some of the charge is in a band at a charge of 0, so that state is left out.", "That near the conduction-band bottom, and at so high a charge, (−1/−3) may not lie in the gap at all, given the error of the correction for the cell's size.", "These further numbers aren't settled. A state at a charge of 0 isn't counted, since some of the charge is in a band. If it is counted, then by DD-RSH-CAM's own states, at 0, −1, −2 and −3, (0/−1) lies 0.22 eV above the valence-band top. The energy of so spread a hole depends on the cell. At its one k-point, the perfect crystal's highest filled level lies 0.13 eV below the valence-band top, and the hole gains up to 0.19 eV by exchange with itself.", "The remaining notes are on the crystal's structure and ground state.", "In r²SCAN, a gap as narrow as this crystal's is often half the real one, or less."]}, "run_times": {"this_property": ["Our DFT code, r²SCAN DFPT permittivity and Born charges with their ground state (14 atoms, 108 k-points, 192-point k-mesh for the density and further k-points of its own for the field's response): 2.8 min on 16 vCPUs (AMD EPYC).", "Our DFT code, RPA@r²SCAN dielectric matrix at one q-point with its ground state (14 atoms, 3 k-points, 1,100 empty bands, 150 eV screening cutoff): 25 s on 16 vCPUs (AMD EPYC).", "Our DFT code, DD-RSH-CAM single point (14 atoms, 81 k-points): 4.5 min on 16 vCPUs (AMD EPYC).", "Our DFT code, DD-RSH-CAM's screened stand-in single point with band energies, 2 runs (14 atoms, 81 k-points): 3.8 min (bands at 1 k-point) and 4.0 min (bands at 3 k-points) on 16 vCPUs (AMD EPYC).", "Our DFT code, r²SCAN single point (14 atoms, 36 k-points): 9 s on 4 vCPUs (AMD EPYC).", "Our DFT code, HSE06 single point with band energies, 2 runs (14 atoms, 81 k-points): 3.1 min (bands at 3 k-points) and 4.1 min (bands at 1 k-point) on 16 vCPUs (AMD EPYC).", "Our DFT code, r²SCAN single point with band energies (14 atoms, 100 k-points, bands at 4 k-points): 19 s on 4 vCPUs (AMD EPYC).", "Our DFT code, r²SCAN DFPT Γ-point phonons, permittivity and Born charges with their ground state (14 atoms, 108 k-points, 192-point k-mesh for the density and further k-points of its own for the field's response): 4.4 min on 16 vCPUs (AMD EPYC).", "pydefect, finite-size charge corrections, 24 runs: 2 to 3 s each on 4 vCPUs, summing to 56 s.", "Its runs, timed or not, include those on the perfect crystal, and the semilocal search for the defect's structures."]}}